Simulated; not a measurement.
{"formula": "LiInMo3O8", "space_group": "P3m1", "property": "point defect", "of": {"defect": "interstitial H"}, "method": {"name": "r²SCAN supercell at one k-point, searched from several starting structures in PBEsol, corrected for its size, and set against HSE06's band edges", "program": "VASP 6.6.1, with our DFT code for the band edges and the permittivity, our DFT code for the search for higher spins, and pydefect 0.10.1 for the correction"}, "notes": ["Charges from +1 to −1 were calculated, in a supercell of 78 atoms whose images lie 9.9 Å apart. There, at one mean-value k-point, away from Γ, VASP relaxed twelve defect structures with PBEsol, and then, with r²SCAN, the best at each charge that the defect held. A relaxation stops, often at its first step in the second functional, once it is predicted to gain under 4 meV more in the first or 8 meV in the second, and that gain is counted. One that runs out of steps may have up to 50 meV left. The size correction (after Kumagai and Oba) uses a static permittivity of 8.5 to 16.1 by axis.", "The remaining notes are on the crystal's structure and ground state.", "The gap in r²SCAN is typically 20 to 30% too narrow, by our tests."], "caution": "Some of these results are doubtful; see the notes after them.", "values": {"host_band_gap_eV": 2.68, "stable_charges": [1, 0, -1], "transition_levels": [{"charges": "+1/0", "above_valence_band_eV": 1.2, "below_conduction_band_eV": 1.48}, {"charges": "0/-1", "above_valence_band_eV": 2.36, "below_conduction_band_eV": 0.32}], "formation_energy_with_fermi_level_at_valence_band_top_eV": {"+1": -0.18, "0": 1.02, "-1": 3.38}, "formation_energy_with_fermi_level_in_mid_gap_eV": 1.02, "growth_for_these_energies": {"favours_the_defect": "most", "chemical_potentials_from_elements_at_0_K_eV": {"H": -0.71}, "in_equilibrium_with": ["H₂ gas at 1000 K and 1 bar"]}, "unpaired_electrons": {"+1": 0, "0": 1, "-1": null}}, "structure": {"cell": {"a": 5.737, "c": 5.02}, "sites": [["Li", "1a", 0, 0, 0], ["In", "1b", "1/3", "2/3", 0.0331], ["Mo", "3d", 0.813, 0.187, 0.555], ["O", "1a", 0, 0, 0.3604], ["O", "1c", "2/3", "1/3", 0.8352], ["O", "3d", 0.1587, 0.8413, 0.7795], ["O", "3d", 0.5007, 0.4993, 0.3174]], "relaxed_in": "r²SCAN", "starting_structure": "a calculated one from the Materials Project"}, "ground_state": {"method": "r²SCAN", "program": "our DFT code", "energy_above_hull_meV_per_atom": 0, "magnetic_order": "none"}, "notes_on_the_results": {"notes": ["Aligned by the mean electrostatic potential, HSE06's valence-band top lies 0.56 eV below r²SCAN's, and its conduction-band bottom 0.39 eV above r²SCAN's, whose gap is 1.73 eV with the supercell's settings. Unless it is said below, a deep level stays put while those edges move, so its depth changes by that edge's shift.", "At a charge of +1, it has 1 O at 0.99 Å, and one Li atom has moved 1.8 Å away from it. At a charge of 0, with one unpaired electron and 73% of the atoms' spin on two Mo, it has 1 O at 1.03 Å. At a charge of −1, it has 1 O at 1.02 Å.", "Where a closed shell's last filled and first empty orbitals lay close in energy and were at least partly localised, our DFT code relaxed it in r²SCAN both without spin and as a triplet. For the charge of −1, where they lay 0.18 eV apart, the triplet puts an electron into the conduction band, and so isn't counted as a state of the defect; its total energy is 0.03 eV higher than the closed shell's. With the true, wider gap the defect might hold such a triplet, so the spin at −1 is unsure in r²SCAN. No state with opposed spins and no net moment was sought.", "At a charge of +1 the defect can capture an electron from the conduction-band bottom, which frees 1.48 eV. Its luminescence isn't settled, since with the atoms held the charge of 0 didn't stay on the defect, so these numbers are only for information. The atoms then rearrange, by 6.3 amu^½ Å in mass-weighted distance, and give 1.06 eV to phonons, so the emission peaks at 0.43 eV. Of that relaxation, 0.10 eV is the correction for the cell's size, mostly for the ions' polarisation beyond it. The motion and its forces are only those within the cell. An atom moves by 1.5 Å or more, so that distance is too long if a like site lies nearer. By the forces that set off that motion, the phonons' mean energy is 29 meV, and so the Huang–Rhys factor is 37. That makes the band 0.41 eV wide at half its height in the cold, and 0.58 eV at 300 K. The two states' parabolas cross 0.04 eV up, which is the classical barrier to capture without light. Any error in HSE06's gap passes into these energies.", "H is bonded at −1 as it is at +1, so it isn't a hydride there, and the two electrons are on the host.", "H₂ is taken as no richer than at 1000 K and 1 bar, and all else is at 0 K. Steam and hydrogen's other gaseous compounds are counted only as solids at 0 K, so in a crystal that hydrogen reduces easily the true formation energy is higher. With the Fermi level less than 0.18 eV above the valence-band top its energy is below zero, so it would form until it had pushed the Fermi level back.", "The level (0/−1) lies inside r²SCAN's own conduction band, and would leave the gap if it moved with that edge to HSE06's. By this method, the last electron at a charge of −1 is bound hardly more deeply, if at all, than one that traps itself in the perfect crystal, which gains 0.31 eV with its self-interaction avoided. So it may belong or pass to the host, and that charge may not be stable. Only its likeliest places were calculated, so a lower one may have been missed. Only the nearest neighbours are listed, so longer bonds may be left out. In such a compound of Mo, HSE06's gap may be too wide as well as too narrow, and the levels' depths err with it. The edges' error also passes into the formation energies of charged states, and of those with a shallow or localised carrier."], "on_the_method": {"known_error": "This sort of defect wasn't checked systematically, but donors' levels deeper than 0.1 eV were 0.4 eV from measured ones on average, and anion vacancies' 0.6 eV; formation energies were 0.5 eV off for Schottky and Frenkel pairs, nearly all in halides, and a like calculation of neutral oxygen vacancies was 0.8 eV off."}}, "run_times": {"this_property": ["Our DFT code, r²SCAN single point (13 atoms, 80 k-points): 7 s on 4 vCPUs (Intel Xeon).", "Our DFT code, HSE06 single point with band energies (13 atoms, 80 k-points, bands at 2 k-points): 38 s on 16 vCPUs (Intel Xeon).", "Our DFT code, r²SCAN single point with band energies (13 atoms, 150 k-points, bands at 4 k-points): 11 s on 4 vCPUs (Intel Xeon).", "Our DFT code, r²SCAN DFPT Γ-point phonons, permittivity and Born charges with their ground state (13 atoms, 150 k-points, further k-points of its own for the field's response): 49 s on 16 vCPUs (Intel Xeon).", "pydefect, finite-size charge corrections, 14 runs: 2 to 4 s each on 4 vCPUs, summing to 31 s.", "Our DFT code, r²SCAN relaxation of a supercell's atoms, to compare its spins, 2 runs (79 atoms, 1 k-point): 98 s (2 steps) and 6.5 min (spin-polarised, 4 steps) on 4 vCPUs (Intel Xeon).", "Its runs, timed or not, include those on the perfect crystal, and any on an element, but not those behind its hull of competing phases."]}}